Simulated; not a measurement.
{"material": "amorphous Al₂Mg₂O₅ on Si₃Ge", "family": "amorphous insulators on silicon, germanium and other cubic channels", "design": {"channel": "Si3Ge", "host": "Mg", "guest": "Al", "share": 0.5, "nitrogen": 0}, "what": "one cell of amorphous Al₂Mg₂O₅", "formula": "Al28Mg28O70", "method": "Quenched from the melt with the learned potential PET-MAD, which also gave the vibrations, and relaxed with its cell in r²SCAN (our DFT code). The gap with vibrations is from one snapshot, so its difference from the gap at rest is noisy. A gap is at Γ. It passes over one filled level for every 20 anions, and up to as many empty ones that are spread over fewer than ten atoms. The optical permittivity is from r²SCAN in VASP.", "check_against_measurements": {"summary": "This method failed its check, against internal photoemission from one group on 12 channels and photoemission from seven groups on silicon. Between channels, a change in the insulator's conduction edge over the channel's valence edge was 0.68 eV off (root mean square), where 0.5 was allowed and predicting no change gives 0.70. A change of insulator was 0.69 eV off for electrons, against 0.64, and 0.87 for holes, against 0.92. Without silica, both were about twice as far off as predicting no change. Against internal photoemission, the conduction edges of insulators other than silica lay 0.5 eV too low on silicon, on average, and 0.5 eV too high on germanium. Barriers for holes were 0.7 eV too high on average, and Al₂O₃'s and HfO₂'s on silicon 0.9 to 2.3 eV too high. Nine of the alloy channels weren't compared, SiGe among them. The channel's gap, which the barrier for electrons subtracts, is unchecked, as are the density, the permittivity and the bonds.", "properties": {}}, "caveats": ["By our own rule, a cell is partly crystallised if its cations' strongest Bragg peak is over half a perfect crystal's. Glassy ones have 0.15 to 0.4 of it, and some lie between.", "The hybrid's gaps of these glasses can miss those of real films by about 2 eV either way. Silica's is 9.9 eV against a measured 8.9 (Afanas'ev and Stesmans, 2000)."], "quench_ps": 14.7, "partly_crystallised": false, "density_g_cm3": 2.804, "optical_permittivity_zz": 2.65, "gap_ev": {"r2scan": 3.911, "hse06": 4.979, "dielectric_dependent_pbe0": 6.955, "dielectric_dependent_pbe0_with_vibrations": 6.565}, "cations": {"Al": {"anions_around": 4.107, "median_bond_angstrom": 1.77}, "Mg": {"anions_around": 4.643, "median_bond_angstrom": 2.029}}, "largest_force_left_ev_angstrom": 0.03, "structure_from_learned_potential": {"lattice_angstrom": [[11.466, 0.0, 0.0], [0.0, 11.466, 0.0], [0.0, 0.0, 11.466]], "sites_fractional": [["O", 0.3657, 0.0358, 0.9781], ["Mg", 0.3075, 0.4887, 0.851], ["O", 0.4696, 0.4716, 0.9101], ["Al", 0.8677, 0.0816, 0.7422], ["O", 0.7685, 0.1913, 0.7019], ["O", 0.9174, 0.6797, 0.8644], ["O", 0.1411, 0.6561, 0.4823], ["O", 0.6153, 0.5985, 0.5273], ["Al", 0.8922, 0.9456, 0.5671], ["Al", 0.7301, 0.0184, 0.3371], ["O", 0.8079, 0.2693, 0.067], ["O", 0.5691, 0.6328, 0.7662], ["O", 0.8699, 0.514, 0.1015], ["O", 0.5296, 0.8991, 0.0833], ["Mg", 0.8602, 0.2182, 0.2281], ["O", 0.0776, 0.2884, 0.0222], ["Al", 0.7121, 0.5086, 0.1129], ["O", 0.3957, 0.5143, 0.3915], ["Al", 0.8544, 0.93, 0.1082], ["Al", 0.8354, 0.1325, 0.0063], ["Al", 0.2141, 0.0007, 0.962], ["Mg", 0.5889, 0.9855, 0.5281], ["Mg", 0.491, 0.6489, 0.4331], ["Mg", 0.4198, 0.7537, 0.1389], ["Al", 0.5419, 0.6075, 0.9159], ["Al", 0.2268, 0.3272, 0.0492], ["O", 0.433, 0.7101, 0.9632], ["Al", 0.3178, 0.1005, 0.4858], ["Mg", 0.9688, 0.646, 0.5318], ["Al", 0.7061, 0.7166, 0.5486], ["O", 0.7368, 0.8042, 0.0991], ["O", 0.6052, 0.4005, 0.1023], ["O", 0.825, 0.9257, 0.2618], ["O", 0.1606, 0.0819, 0.841], ["Al", 0.353, 0.8539, 0.5983], ["O", 0.6754, 0.5973, 0.9937], ["O", 0.5357, 0.2171, 0.9912], ["O", 0.2432, 0.6463, 0.8132], ["O", 0.616, 0.8318, 0.6093], ["Al", 0.4149, 0.1681, 0.9154], ["Mg", 0.1919, 0.6328, 0.6515], ["O", 0.2126, 0.1148, 0.5918], ["O", 0.0389, 0.5358, 0.6516], ["O", 0.9225, 0.0782, 0.1215], ["Al", 0.8231, 0.406, 0.5136], ["Al", 0.3711, 0.2194, 0.2897], ["Mg", 0.2655, 0.6268, 0.369], ["Mg", 0.8364, 0.6952, 0.0137], ["O", 0.95, 0.8406, 0.0349], ["Mg", 0.9027, 0.5471, 0.7541], ["O", 0.1148, 0.8886, 0.3209], ["O", 0.745, 0.0097, 0.0096], ["O", 0.3473, 0.9062, 0.2115], ["Mg", 0.9257, 0.379, 0.0117], ["O", 0.6566, 0.8308, 0.8575], ["Mg", 0.5953, 0.2287, 0.1696], ["O", 0.2517, 0.2993, 0.2108], ["O", 0.5985, 0.9444, 0.3578], ["Mg", 0.2602, 0.2006, 0.7416], ["Mg", 0.6068, 0.4955, 0.6606], ["O", 0.0762, 0.634, 0.0701], ["Mg", 0.068, 0.1598, 0.1404], ["Al", 0.9889, 0.5772, 0.1808], ["Mg", 0.767, 0.1888, 0.5227], ["O", 0.2507, 0.4729, 0.0201], ["O", 0.8261, 0.689, 0.6398], ["O", 0.5127, 0.7289, 0.2824], ["O", 0.1111, 0.2897, 0.7047], ["Al", 0.6526, 0.8864, 0.9995], ["O", 0.4077, 0.9774, 0.5191], ["O", 0.4112, 0.825, 0.7423], ["O", 0.3817, 0.2363, 0.4521], ["O", 0.5942, 0.1536, 0.539], ["O", 0.2033, 0.8575, 0.6287], ["O", 0.7485, 0.7449, 0.4037], ["Mg", 0.8151, 0.7869, 0.7793], ["O", 0.9133, 0.1333, 0.8755], ["O", 0.6448, 0.3473, 0.8209], ["O", 0.5102, 0.3094, 0.3058], ["Al", 0.203, 0.5694, 0.1239], ["Al", 0.5545, 0.2845, 0.4605], ["O", 0.8304, 0.9375, 0.7102], ["O", 0.1732, 0.0344, 0.1087], ["Al", 0.5671, 0.3616, 0.9539], ["O", 0.7018, 0.3377, 0.4515], ["O", 0.8744, 0.5288, 0.4422], ["O", 0.9164, 0.6738, 0.2679], ["O", 0.7815, 0.4446, 0.6605], ["Mg", 0.5624, 0.2339, 0.6943], ["Al", 0.4275, 0.0029, 0.1172], ["Al", 0.7948, 0.612, 0.3446], ["O", 0.2653, 0.0897, 0.3389], ["Mg", 0.1355, 0.9984, 0.6925], ["Al", 0.2126, 0.9733, 0.2461], ["Al", 0.1277, 0.4155, 0.6173], ["Al", 0.1273, 0.3541, 0.3122], ["O", 0.9091, 0.3814, 0.8451], ["O", 0.5114, 0.3678, 0.5909], ["O", 0.6856, 0.5503, 0.2575], ["Mg", 0.9503, 0.832, 0.3256], ["Al", 0.3239, 0.763, 0.8645], ["O", 0.3651, 0.7584, 0.4767], ["O", 0.4265, 0.1653, 0.7645], ["Al", 0.5621, 0.7844, 0.7457], ["O", 0.2965, 0.2681, 0.9261], ["O", 0.9673, 0.8336, 0.5004], ["Mg", 0.0622, 0.7511, 0.9471], ["Mg", 0.0591, 0.2046, 0.5545], ["O", 0.1529, 0.3604, 0.4676], ["Al", 0.7872, 0.3323, 0.767], ["Mg", 0.0489, 0.2382, 0.8555], ["O", 0.2115, 0.8511, 0.926], ["O", 0.9831, 0.0621, 0.6305], ["Mg", 0.6628, 0.8057, 0.2598], ["Mg", 0.3564, 0.4048, 0.5201], ["O", 0.7892, 0.0216, 0.4819], ["O", 0.2947, 0.6541, 0.2015], ["Mg", 0.4416, 0.8732, 0.3568], ["Mg", 0.1371, 0.8238, 0.4754], ["Mg", 0.5226, 0.4735, 0.2707], ["O", 0.2688, 0.466, 0.6582], ["O", 0.7163, 0.1543, 0.2759], ["O", 0.1091, 0.4934, 0.2391], ["O", 0.4499, 0.1297, 0.1929], ["O", 0.0176, 0.2585, 0.2704], ["O", 0.9142, 0.284, 0.5226]]}, "structure_after_r2scan": {"lattice_angstrom": [[11.756, 0.179, -0.217], [0.179, 11.756, -0.029], [-0.217, -0.029, 10.959]], "sites_fractional": [["O", 0.367, 0.0339, 0.9702], ["Mg", 0.3103, 0.4838, 0.8539], ["O", 0.4724, 0.4679, 0.9099], ["Al", 0.8773, 0.0856, 0.735], ["O", 0.7875, 0.2001, 0.6898], ["O", 0.9108, 0.6927, 0.8733], ["O", 0.1425, 0.6599, 0.4886], ["O", 0.6162, 0.5878, 0.5118], ["Al", 0.8949, 0.9441, 0.558], ["Al", 0.7251, 0.0152, 0.3374], ["O", 0.834, 0.2666, 0.0884], ["O", 0.5657, 0.6306, 0.7646], ["O", 0.8675, 0.515, 0.1021], ["O", 0.5532, 0.917, 0.0878], ["Mg", 0.8722, 0.2199, 0.2673], ["O", 0.08, 0.2858, 0.0271], ["Al", 0.7129, 0.4925, 0.1144], ["O", 0.396, 0.5273, 0.4206], ["Al", 0.8571, 0.9316, 0.1127], ["Al", 0.8451, 0.1339, 0.0173], ["Al", 0.2186, 0.9999, 0.9542], ["Mg", 0.5921, 0.9868, 0.5329], ["Mg", 0.4827, 0.6657, 0.4423], ["Mg", 0.404, 0.7425, 0.1479], ["Al", 0.5354, 0.6022, 0.9189], ["Al", 0.2244, 0.3238, 0.0485], ["O", 0.4355, 0.7091, 0.9709], ["Al", 0.3188, 0.103, 0.488], ["Mg", 0.9704, 0.6488, 0.5197], ["Al", 0.7021, 0.7069, 0.5387], ["O", 0.7489, 0.8073, 0.0848], ["O", 0.6299, 0.3767, 0.093], ["O", 0.8193, 0.9236, 0.2671], ["O", 0.1587, 0.0861, 0.8348], ["Al", 0.3483, 0.8648, 0.6006], ["O", 0.6685, 0.5889, 0.9986], ["O", 0.5317, 0.2144, 0.9724], ["O", 0.2603, 0.643, 0.8109], ["O", 0.6052, 0.8168, 0.5958], ["Al", 0.4064, 0.1659, 0.9079], ["Mg", 0.1879, 0.6178, 0.6572], ["O", 0.2031, 0.1265, 0.5765], ["O", 0.0369, 0.5368, 0.654], ["O", 0.9265, 0.0711, 0.1378], ["Al", 0.8098, 0.4056, 0.4994], ["Al", 0.3735, 0.2194, 0.2867], ["Mg", 0.2688, 0.6354, 0.3801], ["Mg", 0.8146, 0.6743, 0.0098], ["O", 0.9745, 0.8432, 0.0953], ["Mg", 0.8991, 0.5531, 0.7517], ["O", 0.1315, 0.8922, 0.3195], ["O", 0.7585, 0.0122, 0.0024], ["O", 0.3542, 0.9076, 0.1988], ["Mg", 0.9317, 0.3757, 0.0222], ["O", 0.6569, 0.8377, 0.8445], ["Mg", 0.5945, 0.2319, 0.1813], ["O", 0.2548, 0.3, 0.2128], ["O", 0.5938, 0.9519, 0.3535], ["Mg", 0.2466, 0.2104, 0.7336], ["Mg", 0.6068, 0.4898, 0.6581], ["O", 0.0729, 0.6254, 0.0653], ["Mg", 0.0659, 0.153, 0.1415], ["Al", 0.9895, 0.5742, 0.1792], ["Mg", 0.752, 0.1887, 0.5057], ["O", 0.2474, 0.4655, 0.0185], ["O", 0.8225, 0.6871, 0.6362], ["O", 0.5105, 0.739, 0.2867], ["O", 0.0876, 0.2863, 0.6944], ["Al", 0.6621, 0.8976, 0.9905], ["O", 0.4107, 0.9826, 0.527], ["O", 0.4117, 0.8239, 0.7457], ["O", 0.3791, 0.2357, 0.4563], ["O", 0.5909, 0.1556, 0.5467], ["O", 0.205, 0.8778, 0.6294], ["O", 0.7405, 0.7399, 0.3922], ["Mg", 0.8134, 0.795, 0.7728], ["O", 0.9184, 0.1345, 0.8798], ["O", 0.6487, 0.3453, 0.8133], ["O", 0.5015, 0.3152, 0.3094], ["Al", 0.1982, 0.5608, 0.124], ["Al", 0.5368, 0.2788, 0.4685], ["O", 0.8514, 0.9399, 0.7139], ["O", 0.1749, 0.0371, 0.1013], ["Al", 0.5693, 0.3543, 0.9474], ["O", 0.6752, 0.3525, 0.4524], ["O", 0.8704, 0.5256, 0.4407], ["O", 0.9283, 0.6699, 0.2772], ["O", 0.783, 0.4441, 0.6545], ["Mg", 0.5498, 0.2357, 0.7039], ["Al", 0.4377, 0.004, 0.1146], ["Al", 0.8011, 0.616, 0.3355], ["O", 0.28, 0.0871, 0.3312], ["Mg", 0.1312, 0.0151, 0.6768], ["Al", 0.2221, 0.9738, 0.2404], ["Al", 0.1183, 0.4122, 0.6218], ["Al", 0.1344, 0.3483, 0.3097], ["O", 0.9058, 0.3864, 0.8502], ["O", 0.5024, 0.369, 0.5982], ["O", 0.6932, 0.5403, 0.261], ["Mg", 0.9742, 0.8339, 0.2873], ["Al", 0.3245, 0.763, 0.8658], ["O", 0.3565, 0.7721, 0.4736], ["O", 0.4104, 0.1675, 0.7496], ["Al", 0.5579, 0.7784, 0.7414], ["O", 0.2904, 0.2645, 0.9221], ["O", 0.9687, 0.8337, 0.4887], ["Mg", 0.0529, 0.7629, 0.9704], ["Mg", 0.0461, 0.2094, 0.5197], ["O", 0.1517, 0.3678, 0.4692], ["Al", 0.7902, 0.3342, 0.7644], ["Mg", 0.045, 0.2361, 0.8555], ["O", 0.2126, 0.8503, 0.9273], ["O", 0.9791, 0.0669, 0.6102], ["Mg", 0.6529, 0.8143, 0.2475], ["Mg", 0.3474, 0.4065, 0.5288], ["O", 0.7742, 0.0161, 0.4929], ["O", 0.2818, 0.6512, 0.2049], ["Mg", 0.4427, 0.8826, 0.3589], ["Mg", 0.1363, 0.8249, 0.4785], ["Mg", 0.5702, 0.4713, 0.36], ["O", 0.2575, 0.4475, 0.6757], ["O", 0.7212, 0.1573, 0.2946], ["O", 0.104, 0.4801, 0.2313], ["O", 0.4553, 0.1333, 0.1885], ["O", 0.0402, 0.2377, 0.2918], ["O", 0.8893, 0.2779, 0.468]]}, "run_times": ["r²SCAN and HSE06 on the channel's crystal in our DFT code (8 atoms): 120 s on 16 vCPUs (Intel Xeon).", "melt, quench and vibrations of the glass with PET-MAD, 6 runs (126 atoms): 1,269 to 2,663 s each on 4 vCPUs (AMD EPYC, Intel Xeon).", "r²SCAN relaxation of the glass in our DFT code, 6 runs (126 atoms): 90 to 244 s each on 16 vCPUs (AMD EPYC, Intel Xeon).", "levels of the glass in our DFT code, once with HSE06 and twice with dielectric-dependent PBE0, 6 runs (126 atoms): 185 to 324 s each on 16 vCPUs (AMD EPYC).", "melt and quench of the insulator on the channel with PET-MAD, 10 runs (248 atoms): 538 to 3,860 s each on 16 vCPUs (AMD EPYC, Intel Xeon).", "r²SCAN relaxation of the stack in our DFT code, 10 runs (248 atoms): 122 to 525 s each on 16 vCPUs (AMD EPYC, Intel Xeon)."]}